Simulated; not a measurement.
{"series": "Ions by the loss of CO from M(SiH3)(CO)4, in the gas", "what_changes": "the central atom, M", "about": "These values are gathered from the members' own records, and the series may have further members that aren't given here. A pair of members is compared in the methods that have both. The methods disagree on it if two put it in opposite orders, each by more than any stated margin, and it's otherwise too close to tell if one is within that margin. Signs are counted likewise. A percentage is null where the mean size is within the margin. Agreement between methods doesn't show that they're right.", "quantities": [{"quantity": "the threshold at 0 K of dissociative ionisation, in eV", "methods_and_checks": ["A threshold is the least energy that an electron has to bring for the parts at rest, with no barrier or resonance calculated, and a negative one means that the step gives out energy. Single points in PySCF, in a triple-zeta basis with diffuse functions (quadruple zeta for CCSD(T)), on ωB97X-D3(BJ) structures, with a shared spin–orbit shift and, unless the value is vertical, zero-point energy. A member may never have been made. Each ion has the lowest form that any start reached. Other isomers weren't searched for, and may lie lower. The check that follows covers only the members that are marked as within it. On 16 measured thresholds of dissociative ionisation (of halomethanes, three hydrides and three carbonyls), ωB97M-V is off by a mean of 0.25 eV (2.1%), which passes the limit of 3% that was set beforehand, as do its trends."], "members": [{"member": "e⁻ + Mn(SiH3)(CO)4 → Mn(SiH3)(CO)3⁺ + CO + 2 e⁻", "note": "The methods disagree on the spin of Mn(SiH3)(CO)3⁺: the quartet is lower in PBE0-D3(BJ) and r²SCAN-D4, by up to 0.60 eV. The relaxed Mn(SiH3)(CO)3⁺ is taken as the sextet in every method. The methods disagree on the spin of Mn(SiH3)(CO)3⁺: the doublet is lower in r²SCAN-D4 and B2GP-PLYP-D3(BJ), by up to 0.84 eV. The relaxed Mn(SiH3)(CO)3⁺ is taken as the sextet in every method. Its own record has more doubts.", "ωB97M-V": 8.27, "PBE0-D3(BJ)": 8.95, "r²SCAN-D4": 10.23, "B2GP-PLYP-D3(BJ)": 9.97}, {"member": "e⁻ + Co(SiH3)(CO)4 → Co(SiH3)(CO)3⁺ (rearranged) + CO + 2 e⁻", "note": "Co(SiH3)(CO)3⁺ has 1 stretched or broken Co–H bond (3.02 Å). So this value isn't comparable with an intact ion's. ωB97M-V lies 0.43 eV outside the other functionals' range for this value, so the main value is unsure. In smaller compounds of transition metals where it did so, CCSD(T) usually lay towards the others. The double hybrid lies 1.51 eV outside the other functionals' range for this value. Either side may be wrong, as where one determinant describes a species badly. Its own record has more doubts.", "ωB97M-V": 8.52, "PBE0-D3(BJ)": 8.95, "r²SCAN-D4": 9.73, "B2GP-PLYP-D3(BJ)": 11.24}, {"member": "e⁻ + Rh(SiH3)(CO)4 → Rh(SiH3)(CO)3⁺ + CO + 2 e⁻", "note": "ωB97M-V lies 0.33 eV outside the other functionals' range for this value, so the main value is unsure. In smaller compounds of transition metals where it did so, CCSD(T) usually lay towards the others.", "ωB97M-V": 8.73, "PBE0-D3(BJ)": 9.07, "r²SCAN-D4": 9.3, "B2GP-PLYP-D3(BJ)": 9.34}, {"member": "e⁻ + Ir(SiH3)(CO)4 → Ir(SiH3)(CO)3⁺ + CO + 2 e⁻", "note": "ωB97M-V lies 0.31 eV outside the other functionals' range for this value, so the main value is unsure. In smaller compounds of transition metals where it did so, CCSD(T) usually lay towards the others.", "ωB97M-V": 9.34, "PBE0-D3(BJ)": 9.65, "r²SCAN-D4": 9.76, "B2GP-PLYP-D3(BJ)": 9.69}], "agreement": {"margin": 0.05, "all methods": {"on_each_member's_sign": {"agree": 4, "disagree": 0}, "on_each_pair's_order": {"agree": 1, "disagree": 5}}, "PBE0-D3(BJ) against ωB97M-V": {"on_each_member's_sign": {"agree": 4, "disagree": 0}, "on_each_pair's_order": {"agree": 5, "disagree": 0, "too_close_to_tell": 1}, "mean_difference": 0.44, "mean_absolute_difference_as_percent_of_the_mean_size": 5.0, "mean_absolute_difference_in_changes_between_members_as_percent_of_their_mean_size": 35.1}, "r²SCAN-D4 against ωB97M-V": {"on_each_member's_sign": {"agree": 4, "disagree": 0}, "on_each_pair's_order": {"agree": 1, "disagree": 4, "too_close_to_tell": 1}, "mean_difference": 1.04, "mean_absolute_difference_as_percent_of_the_mean_size": 11.9, "mean_absolute_difference_in_changes_between_members_as_percent_of_their_mean_size": 153.8}, "B2GP-PLYP-D3(BJ) against ωB97M-V": {"on_each_member's_sign": {"agree": 4, "disagree": 0}, "on_each_pair's_order": {"agree": 2, "disagree": 4}, "mean_difference": 1.35, "mean_absolute_difference_as_percent_of_the_mean_size": 15.4, "mean_absolute_difference_in_changes_between_members_as_percent_of_their_mean_size": 239.8}}}, {"quantity": "the threshold at 0 K of dissociative attachment, with the electron on what remains, in eV", "methods_and_checks": ["A threshold is the least energy that an electron has to bring for the parts at rest, with no barrier or resonance calculated, and a negative one means that the step gives out energy. Single points in PySCF, in a triple-zeta basis with diffuse functions (quadruple zeta for CCSD(T)), on ωB97X-D3(BJ) structures, with a shared spin–orbit shift and, unless the value is vertical, zero-point energy. A member may never have been made. Each ion has the lowest form that any start reached. Other isomers weren't searched for, and may lie lower. Thresholds of attachment aren't checked against measurements."], "members": [{"member": "e⁻ + Mn(SiH3)(CO)4 → Mn(SiH3)(CO)3⁻ + CO", "note": "The methods disagree on the spin of Mn(SiH3)(CO)3⁻: the quartet is lower in B2GP-PLYP-D3(BJ), by up to 0.28 eV. The relaxed Mn(SiH3)(CO)3⁻ is taken as the doublet in every method. The double hybrid lies 1.35 eV outside the other functionals' range for this value. Either side may be wrong, as where one determinant describes a species badly. Its own record has more doubts.", "ωB97M-V": -0.44, "PBE0-D3(BJ)": -0.5, "r²SCAN-D4": -0.36, "B2GP-PLYP-D3(BJ)": 0.98}, {"member": "e⁻ + Co(SiH3)(CO)4 → Co(SiH3)(CO)3⁻ (rearranged) + CO", "note": "Co(SiH3)(CO)3⁻ has 1 stretched or broken Co–H bond (3.23 Å). So this value isn't comparable with an intact ion's. The double hybrid lies 2.04 eV outside the other functionals' range for this value. Either side may be wrong, as where one determinant describes a species badly. In the reference determinant of B2GP-PLYP-D3(BJ), Co(SiH3)(CO)3⁻ is a mixture of spins (⟨S²⟩ is 1.33, against 0.75 for a pure doublet), which makes B2GP-PLYP-D3(BJ) less sure.", "ωB97M-V": -0.68, "PBE0-D3(BJ)": -0.64, "r²SCAN-D4": -0.61, "B2GP-PLYP-D3(BJ)": 1.43}, {"member": "e⁻ + Rh(SiH3)(CO)4 → Rh(SiH3)(CO)3⁻ + CO", "ωB97M-V": -0.81, "PBE0-D3(BJ)": -0.82, "r²SCAN-D4": -0.92, "B2GP-PLYP-D3(BJ)": -0.81}, {"member": "e⁻ + Ir(SiH3)(CO)4 → Ir(SiH3)(CO)3⁻ + CO", "ωB97M-V": -0.77, "PBE0-D3(BJ)": -0.73, "r²SCAN-D4": -0.84, "B2GP-PLYP-D3(BJ)": -0.74}], "agreement": {"margin": 0.05, "all methods": {"on_each_member's_sign": {"agree": 2, "disagree": 2}, "on_each_pair's_order": {"agree": 4, "disagree": 1, "too_close_to_tell": 1}}, "PBE0-D3(BJ) against ωB97M-V": {"on_each_member's_sign": {"agree": 4, "disagree": 0}, "on_each_pair's_order": {"agree": 5, "disagree": 0, "too_close_to_tell": 1}, "mean_difference": 0.0025, "mean_absolute_difference_as_percent_of_the_mean_size": 5.6, "mean_absolute_difference_in_changes_between_members_as_percent_of_their_mean_size": 29.2}, "r²SCAN-D4 against ωB97M-V": {"on_each_member's_sign": {"agree": 4, "disagree": 0}, "on_each_pair's_order": {"agree": 5, "disagree": 0, "too_close_to_tell": 1}, "mean_difference": -0.0075, "mean_absolute_difference_as_percent_of_the_mean_size": 12.2, "mean_absolute_difference_in_changes_between_members_as_percent_of_their_mean_size": 59.2}, "B2GP-PLYP-D3(BJ) against ωB97M-V": {"on_each_member's_sign": {"agree": 2, "disagree": 2}, "on_each_pair's_order": {"agree": 4, "disagree": 1, "too_close_to_tell": 1}, "mean_difference": 0.89, "mean_absolute_difference_as_percent_of_the_mean_size": 131.9, "mean_absolute_difference_in_changes_between_members_as_percent_of_their_mean_size": 643.3}}}]}